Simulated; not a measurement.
{"formula": "CaAu5Al2", "space_group": "Immm", "property": "electric field gradients and quadrupole couplings", "method": {"name": "r²SCAN", "program": "dft", "known_error": "These runs use's own PAW data, which differ from the ground state's."}, "notes": ["The gradients are for atoms at rest. Vzz is the tensor's principal value of largest size. A coupling is the size of eQVzz/h, for the isotope's tabulated quadrupole moment Q (Stone, IAEA, INDC(NDS)-0833, 2021). A site's number counts its element's sites in the structure's order.", "Spin–orbit coupling is left out, which can move the gradients at and beside Au. In our tests it moved some heavy elements' by next to nothing, and Bi's in Bi₂Se₃ by over half."], "caution": "Some of these results are doubtful; see the notes after them.", "structure": {"cell": {"a": 4.111, "b": 6.901, "c": 11.083}, "sites": [["Ca", "2a", 0, 0, 0], ["Au", "2d", 0.5, 0, 0.5], ["Au", "8l", 0, 0.211, 0.3642], ["Al", "4j", 0.5, 0, 0.2665]], "relaxed_in": "r²SCAN", "starting_structure": "a calculated one from the Alexandria database"}, "values": {"sites": {"Ca": {"Vzz_1e21_V_per_m2": 1.81, "asymmetry": 0.68, "isotope": "43Ca", "quadrupole_coupling_size_MHz": 1.79, "highest_NQR_line_MHz": 0.364}, "Au1": {"Vzz_1e21_V_per_m2": -12.4, "asymmetry": 0.86, "Vzz_axis": "along c (towards a neighbouring Al)", "isotope": "197Au", "quadrupole_coupling_size_MHz": 164, "highest_NQR_line_MHz": 91.8}, "Au2": {"Vzz_1e21_V_per_m2": -11.3, "asymmetry": 0.2, "Vzz_axis": "at 17° to its shortest bond (to Al)", "isotope": "197Au", "quadrupole_coupling_size_MHz": 150, "highest_NQR_line_MHz": 75.3}, "Al": {"Vzz_1e21_V_per_m2": 2.86, "asymmetry": 0.54, "isotope": "27Al", "quadrupole_coupling_size_MHz": 10.1, "highest_NQR_line_MHz": 2.89}}}, "ground_state": {"method": "r²SCAN", "program": "dft", "energy_above_hull_meV_per_atom": 86, "magnetic_order": "none"}, "notes_on_the_results": {"notes": ["By Löwdin's projections in the DFT code, Au1's d orbitals hold 9.70 electrons, and dxy + dx²−y² − (dxz + dyz)/2 − dz² is +0.08, with z along the axis of Vzz; Au2's d orbitals hold 9.68 electrons, and dxy + dx²−y² − (dxz + dyz)/2 − dz² is +0.04, with z along the axis of Vzz. These counts move charge from anions to cations, so they compare only between sites with like neighbours, and to about 0.03 electron. A positive imbalance makes Vzz more positive, but uneven p orbitals, which aren't counted, often outweigh it.", "The gradient at Au1 and Au2 is less sure than the known error says. Those of linear gold(I) were 11 to 38% too small, and those of square-planar gold(III) up to 1.9 mm/s off, most of all where the measured one is near zero.", "At Ca and Al, a coarser mesh of k-points may change the gradient by up to a quarter, or by 0.04 × 10²¹ V/m² where it is small.", "Where the asymmetry is near 1, Vzz's sign and axis say little."]}, "run_times": {"this_property": ["r²SCAN single point with electric field gradients (8 atoms, 2,560 k-points): 3.6 min on 4 vCPUs (Intel Xeon).", "r²SCAN single point with electric field gradients on a coarser k-mesh as a check (8 atoms, 1,296 k-points): 41 s on 4 vCPUs (Intel Xeon).", "r²SCAN single point (8 atoms, 576 k-points): 22 s on 4 vCPUs (AMD EPYC).", "Together these used 19 vCPU-minutes."]}}